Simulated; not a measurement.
{"formula": "Y2Au4Zn3Al", "space_group": "P-4m2", "property": "electric field gradients and quadrupole couplings", "method": {"name": "r²SCAN", "program": "dft", "known_error": "In our tests on 74 crystals, 83 quadrupole couplings of various elements lay typically 10% from the measured ones, and within 25% four times in five, though small ones can be far off."}, "notes": ["Spin–orbit coupling is left out, which can move the gradients at and beside Au. In our tests it moved some heavy elements' by next to nothing, and Bi's in Bi₂Se₃ by over half."], "caution": "Some of these results are doubtful; see the notes after them.", "structure": {"cell": {"a": 4.205, "c": 10.942}, "sites": [["Y", "2g", 0, 0.5, 0.2537], ["Au", "1a", 0, 0, 0], ["Au", "1b", 0.5, 0.5, 0], ["Au", "2g", 0, 0.5, 0.637], ["Zn", "1c", 0.5, 0.5, 0.5], ["Zn", "2g", 0, 0.5, 0.8636], ["Al", "1d", 0, 0, 0.5]], "relaxed_in": "r²SCAN", "starting_structure": "a calculated one from the Alexandria database"}, "values": {"sites": null}, "ground_state": {"method": "r²SCAN", "program": "dft", "energy_above_hull_meV_per_atom": 56, "magnetic_order": "none"}, "notes_on_the_results": {"notes": ["The gradients are for atoms at rest. Vzz is the tensor's principal value of largest size, in 10²¹ V/m², and η its asymmetry. C_Q is the size of eQVzz/h, for ¹⁹⁷Au, which has spin 3/2 and Q = +547 mb (Stone, IAEA, INDC(NDS)-0833, 2021). A site's number counts its element's sites in the structure's order. None is given as a value, since a gradient at Au didn't settle.", "The gradient at Au1 didn't settle, since its Vzz of about −3.77 changes by 1.07 on a coarser mesh of k-points.", "At Au2, Vzz = −4.14 along c and η = 0, so ¹⁹⁷Au has C_Q = 54.7 MHz and its NQR line at 27.4 MHz. A coarser mesh of k-points changes it by 19%.", "At Au3, Vzz = −3.49 at right angles to c and η = 0.29, so ¹⁹⁷Au has C_Q = 46.2 MHz and its NQR line at 23.4 MHz. A coarser mesh of k-points changes it by 13%.", "By Löwdin's projections, Au2's d orbitals hold 9.74 electrons, and dxy + dx²−y² − (dxz + dyz)/2 − dz² is +0.01, with z along the axis of Vzz; Au3's d orbitals hold 9.63 electrons, and dxy + dx²−y² − (dxz + dyz)/2 − dz² is +0.03, with z along the axis of Vzz. These counts move charge from anions to cations, so they compare only between sites with like neighbours, and to about 0.03 electron. A positive imbalance makes Vzz more positive, but uneven p orbitals, which aren't counted, often outweigh it.", "Vzz at other sites: Y +4.34, Zn1 −1.11, Zn2 −3.10, Al −0.73.", "At another element's site that isn't called unsure, a coarser mesh of k-points may change the gradient by up to a quarter, or by 0.04 × 10²¹ V/m² where it is small."]}, "run_times": {"this_property": ["r²SCAN single point with electric field gradients (10 atoms, 1,960 k-points, 800 eV cutoff): 97 s on 16 vCPUs (Intel Xeon).", "r²SCAN single point with electric field gradients (10 atoms, 968 k-points, 800 eV cutoff): 2.3 min on 4 vCPUs (AMD EPYC).", "r²SCAN single point (10 atoms, 432 k-points): 34 s on 4 vCPUs (AMD EPYC).", "Together these used 37 vCPU-minutes."]}}